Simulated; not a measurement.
{"formula": "Na2Mn3I2Cl6", "space_group": "R-3m", "property": "band gap", "method": {"name": "HSE06, without phonons or spin–orbit coupling, but for the values that name the coupling", "program": "dft"}, "notes": ["Whether the gap is direct is judged in the zone of the magnetic cell, which is twice as large as the crystal's primitive cell and folds its bands.", "Excitations within a partly filled d shell can absorb light far below this gap.", "That is with the moments along c, and is only an estimate, since a magnet's band edges may be other states in the two methods.", "The remaining notes are on the crystal's structure and ground state.", "r²SCAN+U+rVV10 can choose the wrong magnetic order, or give one to a crystal that really has none."], "caution": "The crystal's structure or ground state is in some doubt; see the notes after the results.", "values": {"band_gap_eV": 4.04, "gap_type": "direct", "least_direct_gap_eV": 4.04, "band_gap_with_spin_orbit_eV": 3.84, "sizes_of_the_largest_moments_within_atomic_spheres_μB": {"Mn": 4.52}}, "structure": {"cell": {"a": 7.641, "c": 20.527}, "sites": [["Na", "6c", 0, 0, 0.3422], ["Mn", "9d", 0.5, 0, 0.5], ["I", "6c", 0, 0, 0.0838], ["Cl", "18h", 0.1559, 0.8441, 0.2381]], "relaxed_in": "r²SCAN+U+rVV10 (U = 1.7 eV on Mn)", "starting_structure": "a calculated one, made by putting other elements into a structure from the Materials Project or the Crystallography Open Database and relaxing it with the learned potential PET-OMat"}, "ground_state": {"method": "r²SCAN+U+rVV10", "program": "dft", "energy_above_hull_meV_per_atom": 54, "band_gap_eV": 3.44, "band_gap_with_spin_orbit_eV": 3.24, "magnetic_order": "antiferromagnetic"}, "notes_on_the_results": {"notes": ["The gap with spin–orbit coupling is HSE06's, less the 0.20 eV that the coupling takes from the gap in r²SCAN+U+rVV10 on this structure.", "The remaining notes are on the crystal's structure and ground state.", "The ground state's band edges weren't searched for again with spin–orbit coupling, so its gap with that may be too wide."], "on_the_method": {"known_error": "We have no test on such salts of divalent manganese, and in our tests on ten ionic halides without moments, to which it gave 4 to 6 eV, HSE06 was 1.1 to 2.6 eV narrower than the measured band gap."}}, "run_times": {"this_property": ["HSE06 single point with band energies (26 atoms, 16 k-points, bands at 2 k-points, spin-polarised): 93 s on 32 vCPUs (Intel Xeon)."]}}